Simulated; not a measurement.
{"formula": "Ag2Zr(SeO3)2F2", "space_group": "Cmce", "property": "surface energy and band edges", "of": {"face": "(0 1 0)", "termination": "AgO, with Se at 1.64 Å beneath it as cut"}, "method": {"name": "r²SCAN on a slab, with HSE06 for the band edges that are marked so", "program": "dft", "known_error": "In our tests on ten faces, ionisation energies were on average 0.4 eV off in HSE06 and 0.8 in r²SCAN, and up to 1.1 and 1.7 too low (MgO), and seven faces' affinities 0.3 and 0.4 eV off on average, and up to 0.9 and 1.2; the surface energy is untested."}, "notes": ["The band edges are the crystal's own, and leave out the face's states in the gap.", "The cut breaks 17.2 Ag–O (2.35 Å) bonds per nm², for the two new faces together.", "The slab is bare and stoichiometric. A learned potential (PET-OMat) chose its cut and starting positions, from which r²SCAN relaxed it, with its middle held. A reconstruction may have been missed.", "The remaining notes are on the crystal's structure and ground state.", "r²SCAN puts Cu's and Ag's filled d levels too high, so such a compound's gap is typically 0.8 to 1.5 eV too narrow, and can close."], "values": {"surface_energy_J_per_m2": 0.31, "ionisation_energy_eV": 5.11, "electron_affinity_eV": 2.57, "ionisation_energy_hse06_eV": 5.85, "electron_affinity_hse06_eV": 2.09, "gap_at_face_eV": 2.43, "empty_surface_states_below_conduction_bottom_eV": 0.11, "tensile_surface_stress_averaged_over_directions_N_per_m": 0.2, "outer_atoms_move_out_from_slab_middle_A": {"O": 0.0, "Ag": 0.05}}, "structure": {"cell": {"a": 7.404, "b": 31.432, "c": 6.29}, "sites": [["Ag", "8d", 0.2204, 0, 0], ["Ag", "8e", 0.25, 0.2328, 0.25], ["Zr", "8e", 0.25, 0.1193, 0.25], ["Se", "8f", 0, 0.0756, 0.6623], ["Se", "8f", 0, 0.182, 0.8721], ["O", "8f", 0, 0.0243, 0.7364], ["O", "8f", 0, 0.2353, 0.9161], ["O", "16g", 0.183, 0.0741, 0.491], ["O", "16g", 0.1823, 0.1685, 0.0259], ["F", "8f", 0, 0.0933, 0.1215], ["F", "8f", 0, 0.1453, 0.3869]], "relaxed_in": "r²SCAN", "starting_structure": "a measured one from the Crystallography Open Database", "slab": {"atoms": 104, "thickness_A": 31.4, "surface_cell": {"a": 6.29, "b": 7.4, "gamma": 90.0}}}, "ground_state": {"method": "r²SCAN", "program": "dft", "energy_above_hull_meV_per_atom": 0, "magnetic_order": "none"}, "run_times": {"this_property": ["The learned potential PET-OMat, first guess at the structure, which DFT may not use (52 atoms): 18 s on 4 vCPUs (AMD EPYC).", "The learned potential PET-OMat, screening and relaxations of candidate slabs, 6 runs: from 10 s (at most 128 atoms) to 25 min (at most 200 atoms, 8 faces) on 16 vCPUs (AMD EPYC), summing to 59 min.", "r²SCAN relaxation in a fixed cell, 6 runs (cell with vacuum): from 16 s (52 atoms, 9 k-points, 7 steps) to 6.5 min (156 atoms, 6 k-points, 8 steps) on 16 vCPUs, summing to 19 min.", "r²SCAN single point, 22 runs: from 17 s (52 atoms, 36 k-points) to 31 min (156 atoms, 32 k-points, cell with vacuum) on 16 vCPUs, summing to 2.0 h.", "r²SCAN single point (52 atoms, 4 k-points, cell with vacuum): 50 s on 4 vCPUs (Intel Xeon).", "r²SCAN single point, 2 runs (260 atoms, 24 k-points, cell with vacuum): 39 to 43 min each on 32 vCPUs (Intel Xeon).", "r²SCAN single point with band energies, 3 runs (cell with vacuum): from 59 s (104 atoms, 12 k-points, bands at 16 k-points) to 18 min (260 atoms, 6 k-points, bands at 14 k-points) on 16 vCPUs, summing to 30 min.", "r²SCAN single point with band energies (52 atoms, 12 k-points, bands at 1 k-point): 43 s on 4 vCPUs (Intel Xeon).", "HSE06 single point (52 atoms, 12 k-points): 47 s on 32 vCPUs (Intel Xeon).", "HSE06 single point, 3 runs (cell with vacuum): from 96 s (52 atoms, 4 k-points) to 12 min (156 atoms, 2 k-points) on 16 vCPUs (Intel Xeon), summing to 25 min.", "Together these used 111 vCPU-hours.", "These runs were for 7 cuts of its faces together."]}}